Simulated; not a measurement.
{"subject": "4H-SiC with Ge on 2.08% of the Si sites (1.0×10²¹ cm⁻³)", "series": ["Dopants on 2.08% of the Si sites of 4H-SiC (1.0×10²¹ cm⁻³)", "Ge on Si in 4H-SiC"], "host": {"name": "4H-SiC", "space_group": "P6_3mc", "conventional_vectors_ang": {"a": [1.539, -2.665, 0.0], "b": [-3.078, 0.0, 0.0], "c": [0.0, 0.0, -10.077]}, "about": "Its lattice was relaxed beforehand in our DFT code, with r²SCAN.", "conduction_edge_at": "M", "valence_edge_at": "Γ"}, "cell": {"about": "One neutral dopant in a periodic cell with the undoped lattice, so the dopants form an ordered array, all of them substitutional, with no pairs, clusters or compensating defects. It doesn't show whether so much can be dissolved, or how much of it would be active in a real sample. In particular, one neutral dopant can't form a negative DX centre by taking another's electron.", "formula": "Si47C48Ge", "nearest_dopants_apart_ang": 10.1, "vectors_ang": [[0.0, 0.0, -10.077], [-9.233, -5.331, 0.0], [-9.233, 5.331, 0.0]]}, "structure": {"method": "r²SCAN in VASP 6.6.1 (our patched build), on a k-mesh of 3×3×3, through Γ, with our own optimiser. PBEsol first relaxed 12 starts with no symmetry in a cell of 72 atoms: the dopant on each of the 2 distinct sites, and on the best one or two, with its neighbours moved out or in, with a bond broken in either of two ways, and shaken. r²SCAN then relaxed the lowest few there, each with the symmetry that it nearly had, and the best once more with no symmetry and a bond stretched. The lowest, and up to three others that might be lower at this concentration, were then relaxed in this cell. A form with less symmetry is taken only if it's lower by about 0.03 eV. In r²SCAN, a dopant whose valence differs from the replaced atom's began with a moment, and unless one is given lost it, or was lower without it. A hybrid's own relaxation, which wasn't run, might trap a carrier that this leaves free.", "site": "Si 2b, beside 4 C (hexagonal)", "point_group": "3m", "keeps_the_site's_symmetry": true, "dopant's_move_ang": 0.0, "bonds_ang": ["C 1.958", "C 1.958", "C 1.958", "C 1.966"], "the_replaced_atom's_bonds_ang": ["C 1.886", "C 1.886", "C 1.886", "C 1.895"], "atoms_near_the_dopant_ang": ["Ge 0.000 0.000 0.000", "C 1.597 0.922 -0.656", "C -1.597 0.922 -0.656", "C 0.000 -1.844 -0.656", "C 0.000 0.000 1.966", "Si -3.093 0.004 -0.002", "Si 1.543 -2.681 -0.002", "Si -1.543 -2.681 -0.002", "Si 1.550 2.676 -0.002", "Si -1.550 2.676 -0.002", "Si 3.093 0.004 -0.002", "Si 1.545 0.892 2.534", "Si -1.546 0.892 2.534", "Si 0.000 -1.785 2.534", "Si 1.549 0.895 -2.531", "Si -1.549 0.895 -2.531", "Si 0.000 -1.789 -2.531", "C 3.075 -1.775 -0.631", "C -3.075 -1.775 -0.631", "C 0.000 3.551 -0.631", "C 1.538 -0.888 -3.142", "C -1.538 -0.888 -3.142", "C 0.000 1.776 -3.142", "C -3.078 0.001 1.894", "C 1.538 -2.666 1.894", "C -1.538 -2.666 1.894", "C 1.540 2.665 1.894", "C -1.540 2.665 1.894", "C 3.078 0.001 1.894"], "other_forms": [{"energy_over_it_eV": 0.04, "site": "Si 2a, beside 4 C (quasi-cubic)", "point_group": "3m", "keeps_the_site's_symmetry": true, "dopant's_move_ang": 0.01, "bonds_ang": ["C 1.955", "C 1.955", "C 1.955", "C 1.957"]}], "notes": ["Another site or form lies close, and the other methods might prefer it."]}, "lattice_strain": {"method": "r²SCAN in VASP 6.6.1 (our patched build): the doped cell's stress, less the undoped cell's and corrected for the plane waves' cutoff and the forces left on its atoms, over the host's stiffness. This is the strain that would free the cell, to first order, averaged over the dopant's orientations. It includes the free carriers' own effect. The bands below are at the undoped lattice, and the gap's further change is the undoped host's under this strain, in r²SCAN.", "known_error": "Against measured lattices, for 17 dopants in Si, Ge, diamond, GaAs, GaSb and two oxides, the median error in the strain over the dopants' density was 0.25 Å³, or 9%, with every sign right, which passed our check. In those oxides, Nb's in SrTiO₃ was 1% too large, and Sn's in In₂O₃ 37% too small. It has no layered host.", "mean_linear_strain_percent": 0.103, "by_axis_percent": {"across c": 0.103, "along c": 0.102}, "linear_strain_over_the_dopants'_density_ang3": 1.02, "gap's_further_change_eV": -0.001}, "bands": {"method": "Each method is a self-consistent run in VASP 6.6.1 (our patched build) on the structure above, with a Gaussian smearing of 0.08 eV and no spin–orbit coupling. Our own script unfolds its orbitals by projecting them on the host's Bloch states. A doped cell's band edge is where most of the weight of the host's edge state has gone, so the dopant's own states may lie in the gap beyond it. Where the dopant splits degenerate states, an edge or valley is the mean of those that fold onto one k-point of the cell. Changes are from the same cell with no dopant, and an edge's own shift is against the mean potential at the cores of the host's atoms beyond the dopant's neighbours. A share on an atom is that of the weight within all the atoms' spheres. Carriers count as free where over half of their orbital (or 35%, if that gives a whole number of them) lies on the host's few states nearest the edge, or nearly all on its nearest dozen, and the edge itself holds some. Two filled orbitals that share one such state evenly count as one. The plane waves reach 430 eV, with the PAW files C_GW, Ge_d_GW and Si_GW. The array folds host states near the conduction edge onto each other, and the dopant's self-consistent potential mixes them. The scattering potential is the root-mean-square matrix element between those that first become nearly level, about 0.00 eV from the edge and 1.18 Å⁻¹ apart, times the cell's volume. Where a second band is nearly level at the same wavevector, the mean includes the element with it too, which may be zero by symmetry. In the Born approximation the rate of scattering between them goes as its square. It isn't a mobility, and says nothing of scattering between other states. It's left out where the dopant mixes them strongly with further levels.", "known_error": "For 11 isovalent dopants in tetrahedral hosts and In₂O₃, HSE06's change of gap, with the lattice free, always had the measured sign, and a median error of 0.02 eV, or 18% (15 to 34% in the meta-GGAs). It missed our check on the differences between one host's dopants. In our tests on F in ZnO and Al in Si, a cutoff of 620 eV with finer grids moved the meta-GGAs' change of gap, Fermi level and mass by at most 1%. For Al in 54 atoms of Si, a finer k-mesh moved HSE06's by 3%, 1% and under 1%. The array's shape matters. For 147 dopants in two shapes of cell, scaled to one concentration, r²SCAN's change of gap differed by a median of 0.012 eV (28% of it), and for one in ten by over 0.04 eV, or more than its own size.", "HSE06, a screened hybrid": {"k_mesh": "2×2×2, shifted off Γ", "spin": "It was run without spin.", "outcome": "It gives no free carriers.", "undoped_gap_eV": 3.136, "gap_change_eV": 0.012, "conduction_edge": {"shift_eV": 0.017, "weight_kept_percent": 99, "on_the_dopant_percent": 1.2}, "valence_edge": {"shift_eV": 0.004, "weight_kept_percent": 99, "on_the_dopant_percent": 0.8}, "gap_between_the_cell's_filled_and_empty_bands_at_the_k_points_run_eV": 3.135, "conduction_band_at_the_level_that_one_electron_for_each_dopant_would_reach": {"slope_over_the_undoped_band's": 1.0, "at_each_pair_of_k_points": [0.99, 1.0], "with_only_the_seven_nearest_put_down_to_the_array": 1.0, "with_the_array's_own_slowing": 1.0, "weight_kept_percent": 99, "on_the_dopant_percent": 1.0, "mostly_in_its_shell": "d", "on_the_replaced_atom_when_undoped_percent": 1.5}, "scattering_potential_for_electrons_eV_ang3": 10.0}, "r²SCAN, a meta-GGA": {"k_mesh": "5×5×5, through Γ", "spin": "It was run without spin.", "outcome": "It gives no free carriers.", "undoped_gap_eV": 2.605, "gap_change_eV": 0.012, "conduction_edge": {"shift_eV": 0.017, "weight_kept_percent": 99, "on_the_dopant_percent": 1.3}, "valence_edge": {"shift_eV": 0.005, "weight_kept_percent": 99, "on_the_dopant_percent": 0.8}, "gap_between_the_cell's_filled_and_empty_bands_at_the_k_points_run_eV": 2.604, "conduction_band_at_the_level_that_one_electron_for_each_dopant_would_reach": {"slope_over_the_undoped_band's": 1.0, "at_each_pair_of_k_points": [0.99, 1.0], "with_only_the_seven_nearest_put_down_to_the_array": 0.99, "with_the_array's_own_slowing": 1.0, "weight_kept_percent": 99, "on_the_dopant_percent": 1.1, "mostly_in_its_shell": "d", "on_the_replaced_atom_when_undoped_percent": 1.5}, "scattering_potential_for_electrons_eV_ang3": 10.0}, "TASK, a meta-GGA made for band gaps": {"k_mesh": "5×5×5, through Γ", "spin": "It was run without spin.", "outcome": "It gives no free carriers.", "undoped_gap_eV": 2.954, "gap_change_eV": 0.012, "conduction_edge": {"shift_eV": 0.018, "weight_kept_percent": 99, "on_the_dopant_percent": 1.4}, "valence_edge": {"shift_eV": 0.006, "weight_kept_percent": 99, "on_the_dopant_percent": 0.7}, "gap_between_the_cell's_filled_and_empty_bands_at_the_k_points_run_eV": 2.955, "conduction_band_at_the_level_that_one_electron_for_each_dopant_would_reach": {"slope_over_the_undoped_band's": 0.99, "at_each_pair_of_k_points": [0.98, 1.0], "with_only_the_seven_nearest_put_down_to_the_array": 0.99, "with_the_array's_own_slowing": 0.99, "weight_kept_percent": 99, "on_the_dopant_percent": 1.2, "mostly_in_its_shell": "d", "on_the_replaced_atom_when_undoped_percent": 1.5}, "scattering_potential_for_electrons_eV_ang3": 10.0}, "LAK, a meta-GGA made for gaps and bonding": {"k_mesh": "5×5×5, through Γ", "spin": "It was run without spin.", "outcome": "It gives no free carriers.", "undoped_gap_eV": 3.008, "gap_change_eV": 0.011, "conduction_edge": {"shift_eV": 0.017, "weight_kept_percent": 99, "on_the_dopant_percent": 1.2}, "valence_edge": {"shift_eV": 0.006, "weight_kept_percent": 99, "on_the_dopant_percent": 0.8}, "gap_between_the_cell's_filled_and_empty_bands_at_the_k_points_run_eV": 3.005, "conduction_band_at_the_level_that_one_electron_for_each_dopant_would_reach": {"slope_over_the_undoped_band's": 1.0, "at_each_pair_of_k_points": [0.99, 1.0], "with_only_the_seven_nearest_put_down_to_the_array": 0.99, "with_the_array's_own_slowing": 1.0, "weight_kept_percent": 99, "on_the_dopant_percent": 1.0, "mostly_in_its_shell": "d", "on_the_replaced_atom_when_undoped_percent": 1.6}, "scattering_potential_for_electrons_eV_ang3": 10.0}, "agreement": "The methods agree on the number of free carriers. At the undoped lattice the gap widens in HSE06, r²SCAN, TASK and LAK."}, "run_times": ["PBEsol relaxation of a doped cell in VASP, 12 runs (72 atoms): 155 to 446 s each on 8 vCPUs (AMD EPYC, Intel Xeon).", "r²SCAN relaxation of a doped cell in VASP, 4 runs (72 to 96 atoms): 607 to 965 s each on 16 vCPUs (AMD EPYC).", "r²SCAN relaxation of a doped cell in VASP (72 atoms): 1,098 s on 32 vCPUs (AMD EPYC).", "r²SCAN stress of the doped cell in VASP (96 atoms): 936 s on 32 vCPUs (AMD EPYC).", "r²SCAN stress of the undoped cell in VASP (96 atoms): 1,044 s on 32 vCPUs (AMD EPYC).", "r²SCAN bands of the doped cell in VASP (96 atoms): 888 s on 32 vCPUs (AMD EPYC).", "r²SCAN bands of the undoped cell in VASP (96 atoms): 635 s on 32 vCPUs (AMD EPYC).", "TASK bands of the doped cell in VASP (96 atoms): 976 s on 32 vCPUs (AMD EPYC).", "TASK bands of the undoped cell in VASP (96 atoms): 754 s on 32 vCPUs (AMD EPYC).", "LAK bands of the doped cell in VASP (96 atoms): 614 s on 32 vCPUs (AMD EPYC).", "LAK bands of the undoped cell in VASP (96 atoms): 668 s on 32 vCPUs (AMD EPYC).", "HSE06 bands of the doped cell in VASP (96 atoms): 4,600 s on 32 vCPUs (AMD EPYC).", "HSE06 bands of the undoped cell in VASP (96 atoms): 3,834 s on 32 vCPUs (AMD EPYC)."]}